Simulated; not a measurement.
{"series": "Loss of OH from MCl(OH)2 as a radical, in the gas", "what_changes": "the central atom, M", "about": "These values are gathered from the members' own records, and the series may have further members that aren't given here. A pair of members is compared in the methods that have both. The methods disagree on it if two put it in opposite orders, each by more than any stated margin, and it's otherwise too close to tell if one is within that margin. Signs are counted likewise. A percentage is null where the mean size is within the margin. Agreement between methods doesn't show that they're right.", "quantities": [{"quantity": "the reaction's enthalpy at 298 K, in kJ/mol", "methods_and_checks": ["Single points, in Gaussian bases, on PBE0-D3(BJ) structures, with shared vibrational and spin–orbit terms. CCSD(T) is in a triple-zeta basis, with MP2's correction to quadruple zeta. A member may never have been made. The check that follows covers only the members that are marked as within it. On 36 measured main-group bond enthalpies (nearly all to H, halogens or alkyls, and none of them to Ga or In), ωB97M-V is off by a mean of 10 kJ/mol (3.1%), and passes the marks that were set beforehand."], "members": [{"member": "BCl(OH)2", "ωB97M-V": 619.1, "PBE0-D3(BJ)": 597.8, "r²SCAN-D4": 590.1, "ωB97M(2)": 616.5, "CCSD(T)": 611.9}, {"member": "AlCl(OH)2", "ωB97M-V": 537.4, "PBE0-D3(BJ)": 509.4, "r²SCAN-D4": 513.1, "ωB97M(2)": 532.6, "CCSD(T)": 536.4}, {"member": "GaCl(OH)2", "ωB97M-V": 415.1, "PBE0-D3(BJ)": 404.6, "r²SCAN-D4": 403.9, "ωB97M(2)": 424.6, "CCSD(T)": 427.9}, {"member": "InCl(OH)2", "ωB97M-V": 344.5, "PBE0-D3(BJ)": 328.8, "r²SCAN-D4": 328.4, "ωB97M(2)": 349.9, "CCSD(T)": 346.8}], "agreement": {"margin": 4.0, "all methods": {"on_each_member's_sign": {"agree": 4, "disagree": 0}, "on_each_pair's_order": {"agree": 6, "disagree": 0}}, "PBE0-D3(BJ) against ωB97M-V": {"on_each_member's_sign": {"agree": 4, "disagree": 0}, "on_each_pair's_order": {"agree": 6, "disagree": 0}, "mean_difference": -18.9, "mean_absolute_difference_as_percent_of_the_mean_size": 3.9, "mean_absolute_difference_in_changes_between_members_as_percent_of_their_mean_size": 6.1}, "r²SCAN-D4 against ωB97M-V": {"on_each_member's_sign": {"agree": 4, "disagree": 0}, "on_each_pair's_order": {"agree": 6, "disagree": 0}, "mean_difference": -20.2, "mean_absolute_difference_as_percent_of_the_mean_size": 4.2, "mean_absolute_difference_in_changes_between_members_as_percent_of_their_mean_size": 6.5}, "ωB97M(2) against ωB97M-V": {"on_each_member's_sign": {"agree": 4, "disagree": 0}, "on_each_pair's_order": {"agree": 6, "disagree": 0}, "mean_difference": 1.88, "mean_absolute_difference_as_percent_of_the_mean_size": 1.2, "mean_absolute_difference_in_changes_between_members_as_percent_of_their_mean_size": 5.4}, "CCSD(T) against ωB97M-V": {"on_each_member's_sign": {"agree": 4, "disagree": 0}, "on_each_pair's_order": {"agree": 6, "disagree": 0}, "mean_difference": 1.72, "mean_absolute_difference_as_percent_of_the_mean_size": 1.2, "mean_absolute_difference_in_changes_between_members_as_percent_of_their_mean_size": 6.7}}}, {"quantity": "the length of the bond that breaks, in Å", "methods_and_checks": ["Relaxed in PBE0-D3(BJ), in the DFT code. On 33 measured gas-phase bond lengths, PBE0-D3(BJ) is off by a mean of 0.009 Å (0.5%), and passes the marks that were set beforehand."], "members": [{"member": "BCl(OH)2", "PBE0-D3(BJ)": 1.349}, {"member": "AlCl(OH)2", "PBE0-D3(BJ)": 1.683}, {"member": "GaCl(OH)2", "PBE0-D3(BJ)": 1.755}, {"member": "InCl(OH)2", "PBE0-D3(BJ)": 1.962}]}]}